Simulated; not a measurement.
{"formula": "Tl2HgZnCl6", "space_group": "C2/m", "property": "refractive index and optical absorption", "method": {"name": "r²SCAN+rVV10 by independent particles, moved to HSE06's gap, without excitons, local fields, phonons or spin–orbit coupling", "program": "dft", "known_error": "In our tests on 54 crystals with direct gaps over 1.2 eV, it missed the refractive index measured below the gap by 3% on average, while Abbe numbers were about a quarter too high, and absorption near the edge was often only half the measured."}, "notes": ["If p, d or f levels of Tl and Hg form a band edge, spin–orbit coupling mixes them, which can brighten a weak or forbidden transition, though not one that parity forbids, and can shrink the spread between polarisations.", "The onsets share the error of HSE06's gap. In our tests on 150 semiconductors to which it gave 1 to 4 eV, HSE06 missed the measured gap by 0.3 eV on average, and was up to about 1 eV too narrow in ionic ones.", "In our tests on five halides of Tl or Pb, HSE06's gap with the coupling was 0.4 to 1.0 eV narrower than the measured one.", "The remaining notes are on the crystal's structure and ground state.", "Without spin–orbit coupling, the gap in r²SCAN+rVV10 of a halide of Tl or Pb is typically about 10% too narrow."], "values": {"refractive_index_at_long_wavelengths": 2.04, "electronic_permittivity": 4.16, "refractive_index_at_589_nm": 2.11, "refractive_index_at_589_nm_by_polarisation": {"along b": 2.07, "at 24° from c": 2.09, "at 11° from a": 2.16}, "birefringence_at_long_wavelengths": 0.079, "birefringence_at_589_nm": 0.09, "abbe_number": 20, "onset_of_direct_absorption_at_1_per_μm_eV": 3.53, "onset_above_band_gap_eV": 0.67, "onset_of_direct_absorption_at_10_per_μm_eV": 4.27, "direct_absorption_at_589_nm_per_μm": 0, "efficiency_of_an_ideal_solar_cell_0.5_μm_thick_by_direct_absorption_percent": 1.0}, "structure": {"cell": {"a": 11.874, "b": 7.058, "c": 7.526, "beta": 125.02}, "sites": [["Tl", "4i", 0.2396, 0, 0.7264], ["Hg", "2a", 0, 0, 0], ["Zn", "2d", 0, 0.5, 0.5], ["Cl", "4i", 0.2445, 0, 0.1629], ["Cl", "8j", 0.0431, 0.2624, 0.3203]], "relaxed_in": "r²SCAN+rVV10", "starting_structure": "a calculated one from the Alexandria database"}, "ground_state": {"method": "r²SCAN+rVV10", "program": "dft", "energy_above_hull_meV_per_atom": 39, "magnetic_order": "none"}, "notes_on_the_results": {"notes": ["Every transition is moved up by 0.82 eV, which makes the least direct gap 3.15 eV, as in HSE06. The band gap in HSE06 is 2.87 eV, and without phonons nothing is absorbed between the two.", "The transition across r²SCAN+rVV10's least direct gap, at Γ, is forbidden or nearly so: its Kane energy 2|p|²/m is under 0.01 eV. The first transition at that point whose mean Kane energy is 1 eV or more lies 0.95 eV higher.", "Direct absorption that is under 1 per μm, but can still matter in a thick piece, begins at the least direct gap of 3.15 eV.", "Some polarisation reaches 1 per μm at 3.51 eV, and at 3.61 eV all of them do, a spread of 0.10 eV. The first polarisation lies at 4° from c and the last nearly perpendicular to the bc plane, 88° apart.", "Up to 10 eV, the mean ε₂, smoothed by 0.1 eV, has a peak of 7.7 at 7.1 eV.", "Sunlight (AM1.5G) offers 2.6 mA/cm² above the band gap of 2.87 eV, of which a film 500 nm thick on a mirror, with no reflection at its front, absorbs 0.4 by direct transitions. With only the radiative loss of a perfect absorber with that gap, a film's efficiency would be 1.0%.", "The remaining notes are on the crystal's structure and ground state.", "The crystal's relaxation began in space group P-1 with 10 atoms in the primitive cell, and ended within 0.03 Å of the higher symmetry of space group C2/m."]}, "run_times": {"this_property": ["HSE06 single point with band energies (10 atoms, 48 k-points, bands at 6 k-points): 22 s on 16 vCPUs (Intel Xeon).", "r²SCAN+rVV10 single point with independent-particle optics (10 atoms, 4×4×4 k-mesh, 98 bands, k·p interpolation between the k-points): 58 s on 4 vCPUs (Intel Xeon).", "r²SCAN+rVV10 single point with independent-particle optics (10 atoms, 4×4×4 k-mesh, 1 k-point for the optics, 19 empty bands): 42 s on 4 vCPUs (Intel Xeon).", "Together these used 13 vCPU-minutes."]}}